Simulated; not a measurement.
{"formula": "ScCu2Au", "space_group": "Pmmn", "property": "optical response and colour of a metal", "method": {"name": "r²SCAN", "program": "dft", "known_error": "In our tests on 21 metals, its reflectance near 633 nm missed the measured one by 4 percentage points in the median, but by 19 to 28 in copper, TiN and AuAl₂, and in an earlier test by 38 in VN."}, "notes": ["The spectrum is that of independent particles, without local fields or spin–orbit coupling. The free electrons' damping isn't calculated, but taken as 0.1 eV. The transitions between bands are smeared by 0.1 eV, and their lifetimes, which would smooth peaks and dips, are left out.", "A reflectance is a flat surface's at normal incidence, and the colour is that of its mirror reflection in daylight. They and ε are means over polarisations. The film is free-standing and has that mean ε, and the sunlight is AM1.5G. The sphere is far smaller than the wavelength, and a value for a range is a mean over photon energy.", "r²SCAN puts the filled d bands of Cu and Au too high, so any transitions from them begin too low, in a true metal by some tenths of an eV.", "The lowest plasmon is taken as the first energy at which ε₁ rises through zero with an ε₂ under 2, or under 5 if that zero is sharp. The strongest peak of energy loss can lie far higher. Over 8 eV ε₁ often grazes zero, so the plasmon can be many eV wide, and another zero could have counted. Its energy hasn't been tested against measurement."], "structure": {"origin_choice": 2, "cell": {"a": 4.559, "b": 5.638, "c": 4.728}, "sites": [["Sc", "2a", 0.25, 0.25, 0.1595], ["Cu", "4e", 0.25, 0.5046, 0.6585], ["Au", "2b", 0.25, 0.75, 0.1817]], "relaxed_in": "r²SCAN", "starting_structure": "a calculated one from the Open Quantum Materials Database"}, "values": {"unscreened_plasma_energy_of_free_electrons_eV": 4.64, "least_unscreened_plasma_energy_over_polarisations_eV": 3.99, "polarisation_of_plasmon_and_onset": "along b", "lowest_plasmon_eV": 12.44, "interband_onset_eV": null, "reflectance_percent": {"450 nm": 47, "550 nm": 47, "633 nm": 48, "650 nm": 49}, "permittivity_at_633_nm": {"ε1": 1.2, "ε2": 13}, "interband_ε2": {"0.5 eV": 76, "0.75 eV": 31, "1 eV": 24, "1.25 eV": 18, "1.5 eV": 13, "2 eV": 13, "3 eV": 13, "5 eV": 11}, "colour_CIELAB": {"L*": 74, "a*": 1, "b*": 0, "C*": 1}, "sunlight_absorbed_by_an_opaque_piece_percent": 42, "daylight_through_a_10_nm_film_percent": 32, "width_of_hyperbolic_range_eV": 0.0, "absorption_of_a_small_sphere_in_water_um2_per_um3": {"400 to 700 nm": 18, "700 to 1350 nm": 7.2}, "mean_interband_ε2_from_800_to_2500_nm": 27}, "ground_state": {"method": "r²SCAN", "program": "dft", "energy_above_hull_meV_per_atom": 65, "magnetic_order": "none"}, "notes_on_the_results": {"notes": ["The free electrons' plasma energy is 4.64 eV (4.8 along a, 5.1 along b and 4.0 along c). The plasmon is given for light polarised along b, where the crystal conducts best. That polarisation's ε₁ first rises through zero at 3.21 eV, but with an ε₂ of 7.9 that is too damped to count as a plasmon. The lowest zero that is sharp, or has little loss, is the plasmon at 12.44 eV.", "Up to 8 eV, the mean ε₂ of the transitions between bands has a local peak of 14 at 4.4 eV. For light polarised along b, the ε₂ of the transitions between bands is already over 1 at 0.3 eV, the lowest energy that is looked at, so no onset is given. A clear window, in which it stays under 1 just above the plasmon, is looked for only where the plasmon lies under 5 eV.", "At 633 nm, by axis, ε is 3.1 + 9.8i along a, −7.5 + 11i along b and 8.1 + 17i along c. Depending on the polarisation, it reflects 37% along a, 62% along b and 46% along c, a contrast of 25 points.", "The absorption of a small sphere of it in water has no strong, clear peak between 0.5 and 5 eV, but rises to 51 μm² per μm³ by 5 eV. The sphere's plasmon needs ε₁ near −3.5 and a small ε₂.", "From 1.37 eV to 3.91 eV, ε₁ is negative for one polarisation and positive for another, and that is the widest of several such stretches. But to count as hyperbolic it has to be larger in size than ε₂ in both, and no such range is 0.05 eV wide. Within that stretch it comes nearest at 2.18 eV, where ε is 5.6 + 11i along a, −4.8 + 9.3i along b and 8.0 + 20i along c."]}, "run_times": {"this_property": ["r²SCAN single point with independent-particle optics (8 atoms, 490 k-points, 245-point k-mesh for the optics, 118 bands, k·p interpolation between the k-points): 86 s on 4 vCPUs (AMD EPYC)."]}}